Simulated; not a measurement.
{"formula": "H5BNCl", "space_group": "Cmc2_1", "property": "orbital make-up of the electronic states", "method": {"name": "r²SCAN+rVV10, with Löwdin's projections of the states", "program": "our DFT code", "known_error": "In our tests on 61 crystals, our DFT code and VASP agreed within 0.05 eV on a centre and 1 point on a share nine times in ten, but another choice of orbitals often changes a share by 10 to 60% of itself, and typically moves a centre by 0.1 eV, or by 0.3 for an early metal's d and 0.7 for a metal's p."}, "notes": ["Our DFT code projects the states on free atoms' orbitals, made orthogonal by Löwdin's method, and our own script averages over energy, so counts and shares are approximate.", "A shell's centre is the mean energy of the middle 80% of its filled states, over all its element's atoms, and its marks are the means around their 10% and 90% points. Its count includes its share of the bonds, so a formally empty shell has one too.", "What a shell has below the lowest energy that is counted, as in the 2s bands of N, O and F, is left out, so its count can be short.", "Energies are from the valence-band top, and states are counted down to −12 eV. A shell may have gaps between its marks, so its centre is a mean and needn't be a level. Weight in a distant band can pull a mark far out, and the centre too.", "The shares of the highest filled and the lowest empty state are means over any states that are degenerate with them. Those within 0.3 eV can differ, since a flatter band nearby can outweigh that state.", "The rest of the states lies in shells that aren't named, such as most elements' outer s, or in no orbital, as between the atoms.", "The remaining notes are on the crystal's structure and ground state.", "In a crystal of molecules, the gap in r²SCAN+rVV10 was typically 35 to 45% narrower than by G₀W₀ in our tests."], "structure": {"cell": {"a": 6.577, "b": 5.841, "c": 8.111}, "sites": [["N", "4a", 0, 0.0982, 0], ["H", "4a", 0, 0.2152, 0.0938], ["H", "8b", 0.1256, 0.131, 0.9295], ["H", "8b", 0.1539, 0.1811, 0.6504], ["B", "4a", 0, 0.1505, 0.5736], ["Cl", "4a", 0, 0.357, 0.3897]], "relaxed_in": "r²SCAN+rVV10", "starting_structure": "a measured one from the Crystallography Open Database"}, "values": {"filled_shells": {"N 2p": {"electrons_per_atom": 4.2, "centre_eV": -6.66, "lower_mark_eV": -7.4, "upper_mark_eV": -3.3}, "H 1s": {"electrons_per_atom": 0.7, "centre_eV": -4.42, "lower_mark_eV": -7.4, "upper_mark_eV": -0.6}, "B 2p": {"electrons_per_atom": 2.1, "centre_eV": -2.54, "lower_mark_eV": -5.2, "upper_mark_eV": -0.5}, "Cl 3p": {"electrons_per_atom": 5.4, "centre_eV": -1.77, "lower_mark_eV": -4.1, "upper_mark_eV": -0.4}}, "shares_within_0.3_eV_of_the_valence_band_top_percent": {"Cl 3p": 54, "H 1s": 26, "B 2p": 18, "N 2p": 1, "the rest": 1}, "shares_within_0.3_eV_of_the_conduction_band_bottom_percent": {"H 1s": 29, "B 2p": 26, "Cl 3p": 4, "N 2p": 2, "the rest": 39}, "shares_of_the_highest_filled_state_percent": {"Cl 3p": 56, "H 1s": 24, "B 2p": 18, "N 2p": 1, "the rest": 1}, "shares_of_the_lowest_empty_state_percent": {"H 1s": 37, "B 2p": 19, "Cl 3p": 3, "N 2p": 2, "the rest": 39}}, "ground_state": {"method": "r²SCAN+rVV10", "program": "our DFT code", "energy_above_hull_meV_per_atom": 25, "magnetic_order": "none"}, "notes_on_the_results": {"notes": ["The remaining notes are on the crystal's structure and ground state.", "Its volume ends 5% smaller than in the measured structure from which it began. The calculation leaves out thermal and zero-point expansion."]}, "run_times": {"this_property": ["Our DFT code, r²SCAN+rVV10 single point with density of states (16 atoms, 108 k-points, 1,183-point k-mesh for the density of states): 10 s on 16 vCPUs (AMD EPYC)."]}}